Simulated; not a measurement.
{"property": "adsorption energy", "adsorbate": "EtOH", "adsorbate_name": "ethanol", "adsorbate_formula": "C2H6O", "surface": "bare Ru(0001)", "series": ["Adsorption of water and the alcohols, ROH, on bare Ru(0001), changing the group R", "Adsorption of ethyl compounds, EtX, on bare Ru(0001), changing the head group X", "Adsorption of EtOH on the close-packed faces of bare metals, changing the metal", "Adsorption of EtOH on the metals, nitrides and oxides that meet in selective deposition, changing the surface", "Adsorption of EtOH on Ru(0001), changing how the surface is ended"], "definition": "The energy of the slab with one adsorbate, less those of the relaxed clean slab and the free adsorbate, so that a negative one means binding. It has no zero-point, thermal or spin–orbit term.", "method": "Plane-wave PAW DFT, with a dipole correction and Gaussian smearing of 0.2 eV, extrapolated to none. r²SCAN+rVV10 relaxed the slabs at a cutoff of 570 eV with a shifted 2×2 mesh, and their energies are single points with a shifted 3×3 mesh. rev-vdW-DF2 and vdW-DF2 each relaxed the lowest structure and its references again, with no search of its own (so a looser form may be lower in it) and with the slab scaled to its own lattice, at 510 eV (570 for vdW-DF2). The free adsorbate is in a box, at Γ with 0.01 eV of smearing, relaxed from a conformer that the learned potential OrbMol chose. The DFT code's cutoffs are the middle of a smooth edge, and its single points have its search for lower electronic states. The slab's runs have no spin.", "slab": "The slab was cut from the bulk crystal, with 4 atomic layers. The lowest 2 are held at the bulk's places. Its cell has 64 Ru, and one adsorbate on one side, which is 0.99 per nm².", "search": "The learned potential PET-MAD with D3 and another learned potential proposed poses from 240 starts and 48 further moves. DFT took a few steps in 10 trials, and went on to relax 3. The search was for the whole molecule, and didn't look for its reactions, whose products may lie much lower. Starts were put in contact, so a barrier may lie between the gas and a structure here.", "known_errors": "Against 16 measured energies of NH₃ and small organic molecules on Cu, Ag, Au and Pt, r²SCAN+rVV10 failed our check. It missed them by 0.22 eV on average (31% of their mean), always binding too strongly, and changes between like cases by 0.22 eV (42%). The other methods' errors in the energies were 11% in rev-vdW-DF2, 34% in vdW-DF2 and 55% in RPBE (4 cases). Against the RPA on its own structures, on Cu, Ru, Mo and TiN, r²SCAN+rVV10 bound molecules more strongly by 0.42 eV on average (44%, in 38 cases), and atoms and radicals by 0.45 eV (12%, in 17). rev-vdW-DF2 did so by 21% and 13%. In 70 random cases, two searches that were at least as thorough as this one differed by over 0.05 eV in five (by up to 1.2 eV, or about 50%), and in a sixth only one of them found a minimum with the molecule whole. So a lower structure is missed in a few per cent or more. In 25 cases, 1.3 to 2 times the area moved the energy by 0.02 eV on average (1%), and 0.19 at most. On ten metallic faces two more held layers moved CO's and O's energies by 0.06 eV on average (2%), and by 0.13 at most.", "adsorption_energy_eV": {"r²SCAN+rVV10": -1.01, "rev-vdW-DF2": -0.84, "vdW-DF2": -0.63}, "agreement": "The 3 functionals agree on the sign. They span 0.38 eV, or 38% of r²SCAN+rVV10's value.", "log10_of_the_desorption_rate_per_s": {"about": "Only an estimate, which takes the binding energy for the barrier. Its prefactor of 1e16 per second is assumed, and could be off by two or three powers of ten. Each 0.1 eV of error in the energy is about another, and r²SCAN+rVV10 mostly binds too strongly, so the true rate is probably higher, and may lie outside the range. A reaction may come first.", "150 °C": {"r²SCAN+rVV10": 4, "range_over_the_functionals": [4, 8]}, "300 °C": {"r²SCAN+rVV10": 7, "range_over_the_functionals": [7, 10]}}, "in_r²SCAN+rVV10": {"geometry": {"about": "A bond here is a distance within 0.4 Å of the sum of two covalent radii, or 0.3 Å with H.", "binding": "Its O is bonded to 1 Ru of the surface.", "bonds_to_the_surface": {"adsorbate O (which had bonds to 1 C and 1 H) to surface Ru": {"ang": [2.25], "bond_index_ICOBI": [0.22]}}, "height_of_its_lowest_O_over_the_outermost_Ru_ang": 2.29, "its_most_changed_bonds_free_and_adsorbed_ang": {"C–O": [[1.426, 1.454]], "C–H": [[1.09, 1.102], [1.098, 1.093], [1.098, 1.1], [1.09, 1.091]], "O–H": [[0.96, 0.97]]}, "angles_free_and_adsorbed_deg": {"at its bonded O": [[108.3], [108.9]]}, "largest_move_in_the_slab_but_for_H_ang": {"Ru": 0.04}, "shortest_distance_to_its_periodic_images_ang": 7.21}, "parts_of_the_energy_eV": {"straining_the_slab": 0.03, "straining_the_adsorbate": 0.04, "joining_the_two_in_those_shapes": -1.08}, "rVV10's_term_within_the_whole_eV": -0.34, "bader_charges_e": {"net_on_the_adsorbate's_atoms": 0.02, "at_its_closest_bonds_before_and_after": {"adsorbate O (which had bonds to 1 C and 1 H)": [-1.11, -1.12], "surface Ru": [-0.06, 0.12]}}, "dipole_of_the_free_adsorbate_debye": 1.54, "work_function_clean_and_covered_eV": [5.15, 4.21], "d_band_centre_of_the_clean_site_from_the_fermi_level_eV": {"Ru": -1.59}, "other_relaxed_structures": [{"binding": "Its O is bonded to 1 Ru of the surface.", "closest_bonds": ["adsorbate O (which had bonds to 1 C and 1 H) to surface Ru, 2.22 Å"], "energy_from_the_same_zero_eV": -0.98}], "structure": {"about": "In Å, from the slab's nearest atom, with z along the outward normal.", "cell_ang": [[10.788, 0.0, 0.0], [-5.394, 9.343, 0.0], [0.0, 0.0, 27.0]], "adsorbate": ["C 2.05 -0.04 3.30", "C 0.77 -0.80 3.08", "O -0.11 0.01 2.25", "H 1.86 0.93 3.75", "H 2.58 0.13 2.35", "H 2.72 -0.62 3.93", "H 0.95 -1.76 2.58", "H 0.25 -0.98 4.02", "H -1.02 -0.32 2.34"], "nearest_atoms_of_the_slab": ["Ru 0.00 0.00 0.00", "Ru 2.71 0.00 -0.04", "Ru 1.35 -2.36 -0.05", "Ru -2.73 0.00 -0.05", "Ru -1.37 -2.35 -0.05", "Ru 1.35 2.36 -0.05", "Ru -1.37 2.36 -0.05", "Ru 4.04 2.34 -0.04", "Ru 5.39 0.00 -0.04", "Ru 4.04 -2.33 -0.04"]}}, "as_the_other_functionals_relaxed_it": {"rev-vdW-DF2": {"lattice_longer_by_percent": 0.5, "bond_from_its_O_to_Ru_ang": 2.27}, "vdW-DF2": {"lattice_longer_by_percent": 3.6, "bond_from_its_O_to_Ru_ang": 2.39}}, "orbital_levels_from_the_vacuum_eV": {"about": "An empty level within 1.2 eV of the vacuum is left out.", "r²SCAN+rVV10": {"free_adsorbate": {"highest_filled": -6.51}}}, "runs_below": "They are those on the slab with its adsorbate, and any that ran out of memory. The references' had like inputs, and are left out with their warnings. The first steps were stopped after six on purpose, which the DFT code can call a failure.", "run_times": ["relaxations with a learned potential, and not DFT (73 atoms): 26 s on one shared H100.", "search for poses with the learned potential PET-MAD-S 1.6.0 and D3 (73 atoms): 886 s on 16 vCPUs (AMD EPYC).", "r²SCAN+rVV10 first steps from several poses in the DFT code, 3 runs (73 atoms): 353 to 707 s each on 8 vCPUs (AMD EPYC).", "r²SCAN+rVV10 relaxation, 3 runs (73 atoms): 103 to 513 s each on 8 vCPUs (AMD EPYC).", "r²SCAN+rVV10 single point, 2 runs (73 atoms): 280 to 510 s each on 8 vCPUs (AMD EPYC).", "rev-vdW-DF2 relaxation (73 atoms): 119 s on 8 vCPUs (AMD EPYC).", "rev-vdW-DF2 single point (73 atoms): 89 s on 8 vCPUs (AMD EPYC).", "vdW-DF2 relaxation (73 atoms): 408 s on 8 vCPUs (AMD EPYC).", "vdW-DF2 single point (73 atoms): 80 s on 8 vCPUs (AMD EPYC)."]}